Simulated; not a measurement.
{"reaction": "Ga(OiPr) → Ga + OiPr", "what": "Loss of OiPr from isopropoxogallium as a radical, in the gas", "ligands": {"OiPr": "isopropoxo"}, "about": "Each species is calculated as one uncharged molecule in vacuum, in its lowest form found, whatever its form in a real solid, liquid or vapour. Molecules are chosen to fill series, and some have never been made.", "series": ["Loss of OiPr from M(OiPr) as a radical, in the gas", "Loss of X from GaX as a radical, in the gas"], "method": {"program": "The DFT code, in Gaussian basis sets, with all electrons and scalar relativity (X2C).", "structures": "Shapes, conformers and spins were searched with the learned potential OrbMol-v2. The lowest few of each spin were then relaxed in PBE0-D3(BJ), which also gave the harmonic vibrations. That used x2c-TZVPPall on C and H, and the energies' basis on other atoms.", "energies": "Single points on those structures, each with a search for lower electronic states, in x2c-TZVPPall (quadruple zeta from K on) with added diffuse functions, and with no counterpoise correction. Open shells are unrestricted, and so is a singlet where that lowers it. Each species has the spin that is lowest in ωB97M-V, which is the main method. ωB97M(2) is a double hybrid.", "CCSD(T)": "On restricted Hartree–Fock orbitals, in x2c-TZVPPall, plus MP2's change on going to x2c-QZVPPall with added diffuse functions. Hf to Hg instead have cc-pwCVTZ-PP and cc-pwCVQZ-PP, with core potentials. The valence is correlated, with any shells just under it, and the rest is frozen. It isn't extrapolated to a complete basis.", "thermal_terms": "An ideal gas at 1 bar, of rigid rotors with PBE0-D3(BJ)'s unscaled harmonic vibrations. The entropy of modes under about 100 cm⁻¹ is damped by Grimme's formula. Only one conformer counts, so entropies and free energies of floppy molecules are rough. All the methods share these terms, and the spin–orbit shift.", "charges_and_bond_orders": "Intrinsic charges and spin populations come from the DFT code's own form of intrinsic atomic orbitals, and bond orders are Wiberg–Mayer indices in similar orbitals.", "spin_orbit_coupling": "Only degenerate radicals' first-order lowering is counted, from their PBE0 orbitals, or for a free atom from the DFT code's built-in PBE atom."}, "check_against_measurements": "This reaction counts as unchecked, as the check had too few cases like it. On 36 measured main-group bond enthalpies (nearly all to H, halogens or alkyls, and none of them to Ga or In), ωB97M-V is off by a mean of 10 kJ/mol (3.1%), and passes the marks that were set beforehand.", "check_of_the_search": "Of 139 random reactions that were searched again, with 2.5 times the effort and other random starts, 0 of 263 species and 2 of 32 saddles came out over 4 kJ/mol lower. The largest fall in a barrier was 41 kJ/mol (13%). The reaction enthalpies moved by a mean of 0.1 kJ/mol (0.04%). That leaves out 1 whose repeat hadn't ended.", "products_less_reactants": {"enthalpy_at_298_K_kJ_per_mol": {"ωB97M-V": 397.4, "PBE0-D3(BJ)": 386.1, "r²SCAN-D4": 390.6, "ωB97M(2)": 409.0, "CCSD(T)": 407.3}, "agreement": "The 5 values agree on its sign. They span 23 kJ/mol, or 6% of ωB97M-V's.", "its_parts_kJ_per_mol": {"ωB97M-V electronic energy": 409.5, "spin–orbit shift": -7.1, "PBE0-D3(BJ) zero-point energy": -6.9, "heating to 298 K": 1.9}, "PBE0-D3(BJ)_entropy_at_298_K_J_per_mol_K": 116, "ωB97M-V_Gibbs_energy_at_1_bar_kJ_per_mol": {"298 K": 363, "500 K": 337, "700 K": 310}, "D3(BJ)_dispersion's_part_of_PBE0's_value_kJ_per_mol": 7.9}, "the_broken_bond_in_PBE0-D3(BJ)": {"ligand": "OiPr", "distances_Å": {"Ga–O": 1.789}, "bond_order": 1.02, "relaxed_force_constant_N_per_m": 284, "ligand's_intrinsic_charge_e": -0.41, "ligand's_Bader_charge_e": -0.68, "electronic_energy_to_part_the_unrelaxed_fragments_kJ_per_mol": 402, "their_relaxation_afterwards_kJ_per_mol": {"the rest": 0, "the ligand": -5}}, "ceilings_on_the_rate": {"method": "A rough ceiling, as no path was searched: the equilibrium constant, times the rate at which the two products would rejoin if every collision of hard spheres 5 Å across did so, and at most kT/h. A barrier to rejoining, a change of spin or the need to line up makes the real rate lower, perhaps by powers of ten. It's the forward rate alone, in the high-pressure limit, so a small molecule at a reactor's pressure can be far slower, and a surface far faster. The rates aren't checked against measurements, and an error of 10 kJ/mol changes one 8-fold at 300 °C. The methods share their entropies, whose error can be tenfold too, and isn't in the spread.", "200 °C": {"log10_of_the_rate_per_s": {"ωB97M-V": -27.7, "PBE0-D3(BJ)": -26.5, "r²SCAN-D4": -27.0, "ωB97M(2)": -29.0, "CCSD(T)": -28.8}, "spread_across_methods_in_powers_of_ten": 2.5, "in_ωB97M-V": {"set_by": "the products' parting", "ΔH_kJ_per_mol": 399, "log10_of_the_prefactor_of_exp(−ΔH/RT)_per_s": 16.2}}, "300 °C": {"log10_of_the_rate_per_s": {"ωB97M-V": -20.0, "PBE0-D3(BJ)": -19.0, "r²SCAN-D4": -19.4, "ωB97M(2)": -21.1, "CCSD(T)": -20.9}, "spread_across_methods_in_powers_of_ten": 2.1, "in_ωB97M-V": {"set_by": "the products' parting", "ΔH_kJ_per_mol": 399, "log10_of_the_prefactor_of_exp(−ΔH/RT)_per_s": 16.3}}, "400 °C": {"log10_of_the_rate_per_s": {"ωB97M-V": -14.6, "PBE0-D3(BJ)": -13.7, "r²SCAN-D4": -14.1, "ωB97M(2)": -15.5, "CCSD(T)": -15.4}, "spread_across_methods_in_powers_of_ten": 1.8, "in_ωB97M-V": {"set_by": "the products' parting", "ΔH_kJ_per_mol": 400, "log10_of_the_prefactor_of_exp(−ΔH/RT)_per_s": 16.4}}}, "species": [{"species": "Ga(OiPr)", "name": "isopropoxogallium", "formula": "C3H7GaO", "spin": "singlet", "spins_tried": ["singlet", "triplet"], "starts_relaxed": {"by the learned potential": 30, "by DFT, until clearly higher": 2}, "in_PBE0-D3(BJ)": {"bonds_to_the_centre": [{"ligand": "OiPr", "count": 1, "distances_Å": {"Ga–O": 1.789}, "bond_order": 1.02, "relaxed_force_constant_N_per_m": 284, "ligand's_intrinsic_charge_e": -0.41}], "centre's_charge_e": {"intrinsic": 0.41, "Bader": 0.68}, "dipole_moment_D": 0.63, "highest_filled_level_eV": -7.05, "orbital_gap_eV": 6.07, "zero_point_energy_kJ_per_mol": 254.8, "entropy_at_298_K_J_per_mol_K": 352, "strongest_harmonic_infrared_bands_[cm⁻¹,km/mol]": [[1032, 116], [1177, 46], [1200, 261], [3119, 71], [3131, 50]], "atoms_Å": "Ga 0.000 0.000 0.000; C 2.183 -3.116 -0.145; C 1.164 -2.734 0.913; C 1.831 -2.349 2.222; O 0.345 -1.697 0.452; H 2.859 -2.278 -0.337; H 2.780 -3.972 0.175; H 1.681 -3.373 -1.079; H 0.519 -3.604 1.099; H 1.081 -2.066 2.962; H 2.501 -1.499 2.067; H 2.417 -3.178 2.624"}}, {"species": "Ga", "name": "gallium atom", "formula": "Ga", "spin": "doublet", "⟨S²⟩_in_ωB97M-V": 0.753, "spins_tried": ["doublet", "quartet"], "in_PBE0-D3(BJ)": {"centre's_intrinsic_spin_population": 1.0, "dipole_moment_D": 0.0, "highest_filled_level_eV": -3.76, "orbital_gap_eV": 1.87, "zero_point_energy_kJ_per_mol": 0.0, "entropy_at_298_K_J_per_mol_K": 169, "atoms_Å": "Ga 0.000 0.000 0.000"}}, {"species": "OiPr", "name": "isopropoxyl radical", "formula": "C3H7O", "smiles": "CC(C)[O]", "spin": "doublet", "⟨S²⟩_in_ωB97M-V": 0.754}], "run_times": ["search over shapes, conformers and spins, with the learned potential OrbMol-v2, 2 runs (11 to 12 atoms): 14 to 30 s each on 4 vCPUs (AMD EPYC).", "PBE0-D3(BJ) relaxations and vibrations, in the DFT code, 3 runs (1 to 12 atoms): 8 to 126 s each on 4 vCPUs (AMD EPYC).", "single points in four functionals, with PBE0's charges and bond orders, in the DFT code, 3 runs (1 to 12 atoms): 12 to 86 s each on 4 vCPUs (AMD EPYC).", "CCSD(T) in a triple-zeta basis, and MP2 in a quadruple-zeta one, in the DFT code (12 atoms): 45 s on 16 vCPUs (AMD EPYC).", "CCSD(T) in a triple-zeta basis, and MP2 in a quadruple-zeta one, in the DFT code (1 atoms): 7 s on 4 vCPUs (AMD EPYC).", "CCSD(T) in a triple-zeta basis, and MP2 in a quadruple-zeta one, in the DFT code (11 atoms): 95 s on 8 vCPUs (AMD EPYC).", "PBE0-D3(BJ) single points of the two unrelaxed fragments, in the DFT code (11 atoms): 10 s on 4 vCPUs (AMD EPYC)."]}